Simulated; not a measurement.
{"title": "Selective deposition: AlCl₃ [aluminium trichloride] on a layer of the inhibitor aniline on bare Ru(0001)", "layer": {"each_molecule_binds_by": "aniline → C₆H₆N* + ½ H₂", "molecules_in_the_full_cell": 3, "molecules_per_nm2": 1.9, "note": "The layer is taken as given here, whether or not it would form and last at a process's temperature."}, "notation": "A star marks what is bound to the surface, and an inhibitor's group is written as its formula in square brackets.", "series": [{"series": "Selective deposition: AlCl₃ [aluminium trichloride] on a layer of aniline on each surface", "what_changes": "the surface"}, {"series": "Selective deposition: each precursor on a layer of aniline on bare Ru(0001)", "what_changes": "the precursor"}, {"series": "Selective deposition: AlCl₃ [aluminium trichloride] on a layer of each inhibitor on bare Ru(0001)", "what_changes": "the inhibitor"}], "method": {"slab": "The slab was cut from the bulk crystal, with 4 atomic layers. The lowest 2 are held at the bulk's places. Its pattern was then repeated in a wider cell. Learned potentials proposed the layer's packing. For this record DFT relaxed all but the 50 held atoms of the slab's 139 (Ru₁₀₀C₁₈H₁₈N₃), in a periodic cell of 13.49 by 13.49 Å at 120° (1.57 nm²) that is 25 Å high. Those atoms and that height are the full layer's.", "dft": "Plane-wave PAW DFT, with a cutoff of 510 eV (around which the plane waves fade out), a 2×2 mesh of k-points shifted from Γ by 0.5 and 0.5 of a step, Gaussian smearing of 0.2 eV and a dipole correction. Each gas is one molecule in a box, at the same cutoff. Structures were converged on r²SCAN+rVV10's own forces, to 0.05 eV/Å, or at worst 0.1, unless a doubt says otherwise, by our optimiser, in which a learned potential only chooses the next point. Each energy is then a single point with a search for lower electronic states, magnetic ones included. The values in optB88-vdW and rev-vdW-DF2 are such single points on r²SCAN+rVV10's structures, and not those methods' own minima or saddles.", "search": "The structures were proposed by the potential PET-MAD (PET-MAD-S 1.6, learned from r²SCAN without spin), with D3(BJ) added. For binding, the whole precursor was dropped on the layer from up to 32 starts, and the lowest were briefly annealed with the layer. A reaction's own start counts as bound too, unless the potential's way in to it has a hump that would hinder it. A lower start behind such a hump is noted, or listed as a reaction if it binds by over 1.8 eV. Each search's energies count from the lowest, in DFT, of a few forms of the layer alone, among them any lower one that it had itself made. These reactions were searched, unless a note says otherwise: the sort that is fastest on the clean face and up to two others, at the roomiest places that the layer leaves, and the likeliest of a few sorts of attack on the inhibitor. For each, the precursor was lowered into the layer from up to 32 starts, held with its bonds half made, and annealed. The lowest structures were climbed to saddles, or scanned along those bonds. Where the top was low, the precursor was also drawn back out by stages, to look for a higher point on its way in. DFT then converged the best path's top and its products, but didn't follow the path between them. A saddle has a negative curvature in DFT along the reacting bonds, and may have soft unstable motions besides. Where none was reached, the top is a structure that springs held, without the springs' energy, which can lie above or below the true saddle. Where the way in has a top too, the values are for the one whose free energy at 500 K is estimated to be higher, and each rate takes whichever is higher by its own method and temperature. A second learned potential also annealed some of the best structures, and its structure is used where DFT found that clearly lower. A lower pose or path, or another reaction altogether, may exist.", "states": "All of these are r²SCAN+rVV10's, unless a key names another method. An atom's number is its place in the cell, and a bonded neighbour is any atom within about 1.3 times the sum of the covalent radii, which at a saddle can be a mere contact. Energies count from the surface before the step, with any arriving gas far away. The dipole is the whole cell's, and is positive where its positive end is on top. The room above a site is the mean distance to the inhibitors' nearest heavy atom from points 1.5, 3 and 4.5 Å above it, each counted up to 6 Å. Positions are those of the precursor and the atoms that hold it, with the vacuum along +z.", "rates": "Rates are by transition-state theory, from each named method's energies on r²SCAN+rVV10's structures, with a value for each temperature. The spread is the range of the methods' logarithms. rev-vdW-DF2 and optB88-vdW are close kin, so their agreement shows little. Gases are ideal, with their translation, rigid rotation, symmetry number and spin. Vibrations from the clean face are r²SCAN+rVV10's harmonic ones for the same sort of state without the inhibitor, so they leave out any entropy that crowding takes. Estimated vibrations come from a rule of ours, which turns a gas's rigid motions into soft vibrations and is fitted to calculated ones, so their prefactors are only typical ones. On 919 calculated states, most of them outside that fit, it misses the free energy's thermal part by 12% on average (about 13-fold in a rate at 280 °C), and by far more with bulky ligands, so it's shifted to match a like calculated state where there is one. Every site is taken to cover 0.2 nm², to match the calculated one, to ignore its neighbours and to trap each molecule that strikes it while it's empty. Desorption follows from that by detailed balance. “At once” marks a constant over kT/h, about 10¹³ s⁻¹, where this theory fails and no spread is given. A reaction's rate is how fast an unreacted site is converted for good, if that were its only reaction. A product can fall back until its by-product leaves, or until a further step uses it up, which is assumed to take a second. Only the time that a site spends unreacted is counted, so a rate can exceed that step's. A reaction with no barrier, whose product lies below the bound molecule, is taken straight from the gas, with no wait as that molecule, so its rate is an upper limit. The rate includes the wait for a molecule, so it can't exceed the collisions, and methods that all reach that limit may still differ on the barrier. Tunnelling, other conformers and a weakly bound molecule's free gliding are left out, so the spread isn't the whole error. These are single steps on an ideal face, and not rates of growth."}, "known_errors": ["This method's transition states missed our check against measurements: r²SCAN+rVV10 put 18 of 19, mostly of small molecules on silicon and metals, lower against the gas than experiments do, and was off by 0.38 eV on average (76% of their mean size, or 3.7 decades in a rate at 250 °C), and rev-vdW-DF2 by 0.30 eV (59%). A second check judged r²SCAN+rVV10's mean errors by pass marks that we fixed beforehand. Its measurements are mostly of small molecules, and its desorptions mostly of weakly bound ones, near 200 K. The 55 free-energy barriers to desorption from metals were 22% off, mostly too high, which passes, but is no better than guessing one value for all (rev-vdW-DF2 was 30% off, mostly too low, and misses). Without Au and Ag r²SCAN+rVV10's error is 32%, which would miss. The 31 on bare oxides and graphite were 18% off, which passes (rev-vdW-DF2 was 29% off, and misses). The 20 prefactors of desorption were 1.5 decades off, mostly too high, which only just passes, but is no better than guessing one value for all. The 16 free-energy barriers to a first reaction on metals were 26% off, mostly too low, which misses (rev-vdW-DF2 was 26% off, mostly too low, and misses). The 14 free-energy barriers to a layer's decomposition on metals were 51% off, mostly too high, which misses, and is no better than guessing one value for all (rev-vdW-DF2 was 50% off, and misses). The worst was four times too high, in a perfect layer that left its fragments no free site, and 3 more layers gave no value. The 10 chances that a precursor reacts at a collision were 4.2 decades off, too high in 8, which misses, and is no better than guessing one value for all (rev-vdW-DF2 was 4.0 decades off, too high in 8, and misses). About half of those references are our estimates from the dose that saturates a face, whereas the calculation is for its best site. The 12 chances that H₂ or CH₄ reacts at a collision with a metal were 1.6 decades off, too high in 12, which passes (rev-vdW-DF2 was 1.0 decades off, too high in 10, and passes). The 43 full layers' densities were 27% off, which misses. On metals the outcome was right for 42 of 43 molecules that react on heating, and 18 of 27 that leave whole, which misses. Another 5 of its slowest cases hadn't ended. No rate was checked for a precursor of Mo, Ru or Hf, on a native oxide, or for any precursor on a layer.", "The layer is one packing in a small periodic cell, on an ideal slab, and a missing molecule repeats in every cell. A real layer has a range of gaps, and boundaries and dirt, and can spread aside to make room. A co-reactant can also change it, as by hydrolysing a silane's remaining ligands. So these numbers don't say whether a real film grows. No barrier in a layer has been checked against a measurement.", "Forty cases on layers were searched again, from another seed and with twice the effort. In r²SCAN+rVV10, 76 bound states moved by 0.06 eV on average (5% of the binding), and three were lower by 0.2 to 0.9 eV. 126 reactions' tops moved by 0.15 eV (13% of their mean distance from the gas's level): 12 were lower by 0.2 to 1.3 eV, and 14 higher by 0.2 to 1.0. So the fastest rate at 250 °C moved over a hundredfold on 17 of 75 faces. Both searches share their potentials and their rules for sites, and can miss the same path.", "Outside the rates, energies are electronic ones, extrapolated to no smearing, with no zero-point, thermal or entropy terms and no spin–orbit coupling. They hold for this slab and coverage, and the slab's size wasn't varied for this case.", "These are calculated steps on ideal slabs, and no forecast of whether or where a film grows, even where the methods agree. A rule that we built on such steps called 22 of 50 published cases of selective deposition rightly (44%), where always saying “no selectivity” gets 25."], "on_the_full_layer": {"the_layer_alone": {"room_above_the_roomiest_site_Å": 3.2, "work_function_eV": 3.72, "dipole_e_Å": 1.22}, "binding": {"value": {"quantity": "adsorption energy of the whole precursor, which is negative where it binds", "eV": {"r²SCAN+rVV10": -2.71, "optB88-vdW": -2.46, "rev-vdW-DF2": -2.47}, "agreement": "The slab's 3 methods with dispersion agree on the sign, and span 0.25 eV, or 9% of r²SCAN+rVV10's value."}, "held_by": "bonding of its Al to the face's Ru, bonding of its Cl to the face's Ru and hydrogen bonding of its Cl to an inhibitor's H", "shortest_distances_Å": {"its Cl to the face's Ru": 2.54, "its Al to the face's Ru": 2.46}, "height_of_its_Al_above_the_undisturbed_layer's_highest_heavy_atom_Å": 0.0, "bader_charge_of_the_bound_molecule_e": -0.1}, "reactions": [{"sort": "scission of its Al–Cl bond", "equation": "AlCl₃ → AlCl₂* + Cl*", "outcome": "DFT converged a saddle. On the way in between the inhibitors, the potential found no hump that lay above both its own top of the reaction and a level 1.1 eV under the gas.", "doubts": ["Some of these results are doubtful; see the notes after them."], "values": [{"quantity": "energy of the saddle, from the layer and the gas apart", "eV": {"r²SCAN+rVV10": -2.56, "optB88-vdW": -2.3, "rev-vdW-DF2": -2.35}, "agreement": "The slab's 3 methods with dispersion agree on the sign, and span 0.26 eV, or 10% of r²SCAN+rVV10's value."}, {"quantity": "barrier, from the bound precursor to the saddle", "eV": {"r²SCAN+rVV10": 0.16, "optB88-vdW": 0.15, "rev-vdW-DF2": 0.13}, "agreement": "The slab's 3 methods with dispersion span 0.03 eV, or 19% of r²SCAN+rVV10's value."}, {"quantity": "that top less the same reaction's on the clean face, each from its own reactants apart, in its own cell and at its own best site, which needn't be the same one", "eV": {"r²SCAN+rVV10": 0.06, "optB88-vdW": -0.1, "rev-vdW-DF2": -0.09}, "agreement": "The slab's 3 methods with dispersion disagree on the sign, and span 0.16 eV, about a value near zero."}, {"quantity": "reaction energy with all the products on the surface, from the layer and the gas apart", "eV": {"r²SCAN+rVV10": -3.8, "optB88-vdW": -3.33, "rev-vdW-DF2": -3.38}, "agreement": "The slab's 3 methods with dispersion agree on the sign, and span 0.47 eV, or 12% of r²SCAN+rVV10's value."}], "states": [{"state": "the reaction's top", "energy_eV": -2.56, "lengths_Å": {"Al140–Cl141": 2.81, "Al140–Ru97": 3.42, "Cl141–Ru76": 2.74}, "height_of_its_Al_above_the_undisturbed_layer's_highest_heavy_atom_Å": -0.1, "bonded_neighbours_Å": {"Ru76": "9 Ru at 2.55 to 2.74, Cl141 2.74", "Ru97": "Cl141 2.48, 9 Ru at 2.55 to 2.73", "Al140": "Cl143 2.15, Cl142 2.25, Cl141 2.81, Ru77 2.41, Ru98 2.71, Ru78 2.85", "Cl141": "Ru97 2.48, Ru76 2.74, Al140 2.81"}, "bader_charges_e": {"Ru76": 0.09, "Ru97": 0.11, "Al140": 2.1, "Cl141": -0.62}, "work_function_eV": 4.16, "dipole_e_Å": 0.82}, {"state": "the products on the surface", "energy_eV": -3.8, "lengths_Å": {"Al140–Cl141": 4.0, "Al140–Ru97": 3.7, "Cl141–Ru76": 2.51}, "height_of_its_Al_above_the_undisturbed_layer's_highest_heavy_atom_Å": 0.0, "bonded_neighbours_Å": {"Ru76": "Cl141 2.51, 9 Ru at 2.56 to 2.74", "Ru97": "9 Ru at 2.56 to 2.75, Cl141 2.56", "Al140": "N101 1.92, Cl143 2.15, Cl142 2.28, Ru77 2.51, Ru78 2.74, Ru98 2.80", "Cl141": "Ru96 2.48, Ru76 2.51, Ru97 2.56"}, "bader_charges_e": {"Ru76": 0.11, "Ru97": 0.1, "Al140": 2.3, "Cl141": -0.53}, "work_function_eV": 4.15, "dipole_e_Å": 0.83}], "positions_Å": {"the reaction's top": "Ru76 12.14 0.73 12.31; Ru77 9.43 0.82 12.24; Ru78 6.77 0.80 12.38; Ru97 10.81 -1.52 12.30; Ru98 8.10 -1.60 12.36; Al140 8.65 0.10 14.40; Cl141 11.35 -0.62 14.55; Cl142 8.14 -2.03 14.93; Cl143 8.37 1.19 16.23"}, "notes_on_the_results": {"doubts": ["Its saddle wasn't followed down to the reactants and the products."]}}, {"sort": "the reaction of a pose as DFT relaxed it", "equation": "AlCl₃ → its products* (Al–Cl parted)", "outcome": "A pose that the learned potential had reached from the gas, with springs keeping the precursor whole, reacted as DFT relaxed it. No barrier before that pose was searched for.", "values": [{"quantity": "reaction energy with all the products on the surface, from the layer and the gas apart", "eV": {"r²SCAN+rVV10": -2.38, "optB88-vdW": -2.09, "rev-vdW-DF2": -2.11}, "agreement": "The slab's 3 methods with dispersion agree on the sign, and span 0.29 eV, or 12% of r²SCAN+rVV10's value."}], "states": [{"state": "the products on the surface", "energy_eV": -2.38, "height_of_its_Al_above_the_undisturbed_layer's_highest_heavy_atom_Å": -0.1, "bonded_neighbours_Å": {"Al140": "Cl143 2.13, Cl142 2.30, Cl141 2.63, Ru97 2.53, Ru76 2.65, Ru77 2.66"}, "bader_charges_e": {"Al140": 2.0}, "work_function_eV": 4.18, "dipole_e_Å": 0.8}]}], "not_searched": ["No further reaction was searched, since in the learned potential the precursor reacts freely with the face itself."], "rates": {"celsius": [150, 250, 350], "gas_pressure_Pa": 10, "log10_collisions_with_a_site_per_second": [4.3, 4.3, 4.3], "the_whole_molecule": {"vibrations": "estimated", "entropy_of_adsorption_J_per_mol_K_at_250_C_and_1_bar": -172, "desorption": {"log10_prefactor_per_second_at_250_C": 17.1, "arrhenius_activation_energy_eV_at_250_C": {"r²SCAN+rVV10": 2.66, "rev-vdW-DF2": 2.42, "optB88-vdW": 2.4}, "log10_rate_constant_per_second": {"r²SCAN+rVV10": [-14.6, -8.5, -4.4], "rev-vdW-DF2": [-11.7, -6.2, -2.5], "optB88-vdW": [-11.6, -6.1, -2.4], "spread": [3.0, 2.4, 2.0]}}, "log10_share_of_sites_taken_if_it_did_not_react": {"r²SCAN+rVV10": [0.0, 0.0, 0.0], "rev-vdW-DF2": [0.0, 0.0, 0.0], "optB88-vdW": [0.0, 0.0, 0.0], "spread": [0.0, 0.0, 0.0]}}, "reactions": [{"equation": "AlCl₃ → AlCl₂* + Cl*", "vibrations": "from the clean face and estimated", "over_its_transition_state_from_the_bound_molecule": {"log10_prefactor_per_second_at_250_C": 13.1, "arrhenius_activation_energy_eV_at_250_C": {"r²SCAN+rVV10": 0.2, "rev-vdW-DF2": 0.17, "optB88-vdW": 0.2}, "log10_rate_constant_per_second": {"r²SCAN+rVV10": [10.7, 11.1, 11.5], "rev-vdW-DF2": [11.0, 11.4, 11.7], "optB88-vdW": [10.7, 11.2, 11.5], "spread": [0.3, 0.3, 0.2]}}, "log10_reverse_rate_constant_per_second": {"r²SCAN+rVV10": [-2.2, 0.6, 2.5], "rev-vdW-DF2": [0.2, 2.6, 4.2], "optB88-vdW": [0.3, 2.7, 4.3], "spread": [2.5, 2.1, 1.8]}, "log10_chance_that_a_colliding_molecule_reacts_before_it_leaves": {"r²SCAN+rVV10": [0.0, 0.0, 0.0], "rev-vdW-DF2": [0.0, 0.0, 0.0], "optB88-vdW": [0.0, 0.0, 0.0], "spread": [0.0, 0.0, 0.0]}, "log10_rate_per_site_per_second_if_it_were_the_only_reaction": {"r²SCAN+rVV10": [4.3, 4.3, 4.3], "rev-vdW-DF2": [4.3, 4.3, 4.3], "optB88-vdW": [4.3, 4.3, 4.3], "spread": [0.0, 0.0, 0.0]}}, {"equation": "AlCl₃ → its products* (Al–Cl parted)", "note": "No barrier was found on the path to its product. By r²SCAN+rVV10 at 150 °C its product mostly falls back, so its rate rests on the assumed further step, and would be higher if that is quicker.", "vibrations": "estimated", "log10_rate_per_site_per_second_if_it_were_the_only_reaction": {"r²SCAN+rVV10": [-4.0, -3.1, -2.6], "rev-vdW-DF2": [-4.4, -3.5, -2.8], "optB88-vdW": [-4.4, -3.4, -2.8], "spread": [0.4, 0.4, 0.2]}}]}}, "on_the_layer_with_one_molecule_missing": {"the_layer_alone": {"room_above_the_roomiest_site_Å": 4.9, "work_function_eV": 4.07, "dipole_e_Å": 0.94}, "binding": {"value": {"quantity": "adsorption energy of the whole precursor, which is negative where it binds", "eV": {"r²SCAN+rVV10": -2.82, "optB88-vdW": -2.48, "rev-vdW-DF2": -2.47}, "agreement": "The slab's 3 methods with dispersion agree on the sign, and span 0.35 eV, or 12% of r²SCAN+rVV10's value."}, "held_by": "bonding of its Al to the face's Ru and bonding of its Cl to the face's Ru", "shortest_distances_Å": {"its Cl to the face's Ru": 2.49, "its Al to the face's Ru": 2.46}, "height_of_its_Al_above_the_undisturbed_layer's_highest_heavy_atom_Å": 0.0, "bader_charge_of_the_bound_molecule_e": -0.04}, "reactions": [{"sort": "scission of its Al–Cl bond", "equation": "AlCl₃ → AlCl₂* + Cl*", "outcome": "DFT converged a saddle, which in the learned potential leads from the whole precursor to the products. On the way in between the inhibitors, the potential found no hump that lay above both its own top of the reaction and a level 1.1 eV under the gas.", "values": [{"quantity": "energy of the saddle, from the layer and the gas apart", "eV": {"r²SCAN+rVV10": -2.79, "optB88-vdW": -2.42, "rev-vdW-DF2": -2.43}, "agreement": "The slab's 3 methods with dispersion agree on the sign, and span 0.37 eV, or 13% of r²SCAN+rVV10's value."}, {"quantity": "barrier, from the bound precursor to the saddle", "eV": {"r²SCAN+rVV10": 0.04, "optB88-vdW": 0.05, "rev-vdW-DF2": 0.03}, "agreement": "The slab's 3 methods with dispersion span 0.02 eV, about a value near zero."}, {"quantity": "that top less the same reaction's on the clean face, each from its own reactants apart, in its own cell and at its own best site, which needn't be the same one", "eV": {"r²SCAN+rVV10": -0.17, "optB88-vdW": -0.22, "rev-vdW-DF2": -0.17}, "agreement": "The slab's 3 methods with dispersion agree on the sign, and span 0.05 eV, or 29% of r²SCAN+rVV10's value."}, {"quantity": "reaction energy with all the products on the surface, from the layer and the gas apart", "eV": {"r²SCAN+rVV10": -3.21, "optB88-vdW": -2.78, "rev-vdW-DF2": -2.85}, "agreement": "The slab's 3 methods with dispersion agree on the sign, and span 0.43 eV, or 13% of r²SCAN+rVV10's value."}], "states": [{"state": "the reaction's top", "energy_eV": -2.79, "lengths_Å": {"Al127–Cl129": 2.47, "Al127–Ru81": 4.1, "Cl129–Ru81": 3.35}, "height_of_its_Al_above_the_undisturbed_layer's_highest_heavy_atom_Å": 0.0, "bonded_neighbours_Å": {"Ru81": "9 Ru at 2.53 to 2.75", "Al127": "Cl128 2.13, Cl130 2.25, Cl129 2.47, Ru89 2.50, Ru90 2.63, Ru85 2.90", "Cl129": "Al127 2.47, Ru90 2.49"}, "bader_charges_e": {"Ru81": -0.01, "Al127": 2.2, "Cl129": -0.68}, "work_function_eV": 4.5, "dipole_e_Å": 0.55}, {"state": "the products on the surface", "energy_eV": -3.21, "lengths_Å": {"Al127–Cl129": 4.79, "Al127–Ru81": 3.86, "Cl129–Ru81": 2.48}, "height_of_its_Al_above_the_undisturbed_layer's_highest_heavy_atom_Å": -0.1, "bonded_neighbours_Å": {"Ru81": "Cl129 2.48, 9 Ru at 2.56 to 2.72", "Al127": "Cl130 2.13, Cl128 2.28, Ru85 2.50, Ru89 2.53, Ru90 2.77", "Cl129": "Ru81 2.48, Ru82 2.49, Ru77 2.51"}, "bader_charges_e": {"Ru81": 0.1, "Al127": 2.08, "Cl129": -0.51}, "work_function_eV": 4.48, "dipole_e_Å": 0.56}]}, {"sort": "the reaction of a pose as DFT relaxed it", "equation": "AlCl₃ → its products* (Al–Cl parted)", "outcome": "A pose that the learned potential had reached from the gas, with springs keeping the precursor whole, reacted as DFT relaxed it. No barrier before that pose was searched for.", "values": [{"quantity": "reaction energy with all the products on the surface, from the layer and the gas apart", "eV": {"r²SCAN+rVV10": -3.11, "optB88-vdW": -2.69, "rev-vdW-DF2": -2.76}, "agreement": "The slab's 3 methods with dispersion agree on the sign, and span 0.42 eV, or 14% of r²SCAN+rVV10's value."}], "states": [{"state": "the products on the surface", "energy_eV": -3.11, "height_of_its_Al_above_the_undisturbed_layer's_highest_heavy_atom_Å": -0.1, "bonded_neighbours_Å": {"Al127": "Cl128 2.13, Cl130 2.24, Ru97 2.41, Ru77 2.62, Ru76 2.88"}, "bader_charges_e": {"Al127": 2.11}, "work_function_eV": 4.42, "dipole_e_Å": 0.61}], "positions_Å": {"the products on the surface": "Ru76 5.44 12.44 12.36; Ru77 2.70 12.48 12.35; Ru81 4.06 14.83 12.31; Ru82 1.38 14.79 12.27; Ru97 4.05 10.09 12.27; Al127 3.78 11.23 14.38; Cl128 2.73 10.80 16.18; Cl129 2.67 14.10 14.26; Cl130 5.64 12.36 14.93"}}], "not_searched": ["No further reaction was searched, since in the learned potential the precursor reacts freely with the face itself."], "rates": {"celsius": [150, 250, 350], "gas_pressure_Pa": 10, "log10_collisions_with_a_site_per_second": [4.3, 4.3, 4.3], "the_whole_molecule": {"vibrations": "estimated", "entropy_of_adsorption_J_per_mol_K_at_250_C_and_1_bar": -172, "desorption": {"log10_prefactor_per_second_at_250_C": 17.1, "arrhenius_activation_energy_eV_at_250_C": {"r²SCAN+rVV10": 2.77, "rev-vdW-DF2": 2.41, "optB88-vdW": 2.42}, "log10_rate_constant_per_second": {"r²SCAN+rVV10": [-15.9, -9.6, -5.3], "rev-vdW-DF2": [-11.7, -6.2, -2.5], "optB88-vdW": [-11.8, -6.3, -2.5], "spread": [4.2, 3.4, 2.8]}}, "log10_share_of_sites_taken_if_it_did_not_react": {"r²SCAN+rVV10": [0.0, 0.0, 0.0], "rev-vdW-DF2": [0.0, 0.0, 0.0], "optB88-vdW": [0.0, 0.0, 0.0], "spread": [0.0, 0.0, 0.0]}}, "reactions": [{"equation": "AlCl₃ → AlCl₂* + Cl*", "note": "By r²SCAN+rVV10 at 250 °C its product mostly falls back, so its rate rests on the assumed further step, and would be higher if that is quicker, as when its parts move apart on the metal or one of them desorbs.", "vibrations": "from the clean face and estimated", "over_its_transition_state_from_the_bound_molecule": {"log10_prefactor_per_second_at_250_C": 13.1, "log10_rate_constant_per_second": {"r²SCAN+rVV10": [12.1, 12.3, 12.4], "rev-vdW-DF2": [12.1, 12.3, 12.4], "optB88-vdW": [11.9, 12.1, 12.3], "spread": [0.2, 0.2, 0.1]}}, "log10_rate_per_site_per_second_if_it_were_the_only_reaction": {"r²SCAN+rVV10": [4.2, 3.7, 3.3], "rev-vdW-DF2": [4.1, 3.7, 3.2], "optB88-vdW": [3.5, 3.0, 2.6], "spread": [0.7, 0.7, 0.7]}}, {"equation": "AlCl₃ → its products* (Al–Cl parted)", "note": "No barrier was found on the path to its product, so its rate is an upper limit.", "vibrations": "estimated", "log10_chance_that_a_colliding_molecule_reacts_before_it_leaves": {"r²SCAN+rVV10": [0.0, 0.0, 0.0], "rev-vdW-DF2": [0.0, 0.0, 0.0], "optB88-vdW": [0.0, 0.0, 0.0], "spread": [0.0, 0.0, 0.0]}, "log10_rate_per_site_per_second_if_it_were_the_only_reaction": {"r²SCAN+rVV10": [4.3, 4.3, 4.3], "rev-vdW-DF2": [4.3, 4.3, 4.3], "optB88-vdW": [4.3, 4.3, 4.3], "spread": [0.0, 0.0, 0.0]}}]}}, "run_times": ["annealing of the layer with the learned potential PET-MAD and D3(BJ), 2 runs (126 to 139 atoms): 431 to 497 s each on 16 vCPUs (AMD EPYC).", "search for the precursor's poses on the layer with the learned potential PET-MAD and D3(BJ), 2 runs (130 to 143 atoms): 757 to 970 s each on 16 vCPUs (AMD EPYC).", "search for the precursor's reaction in the layer with the learned potential PET-MAD and D3(BJ), 2 runs (130 to 143 atoms): 2,422 to 3,318 s each on 16 vCPUs (AMD EPYC).", "r²SCAN+rVV10 relaxation of a molecule in the DFT code, with the learned potential PET-MAD choosing the steps (4 atoms): 19 s on 8 vCPUs (Intel Xeon).", "r²SCAN+rVV10 single point of a molecule in the DFT code, with a search for lower electronic states (4 atoms): 110 s on 8 vCPUs (Intel Xeon).", "r²SCAN+rVV10 relaxation, with the learned potential PET-MAD choosing the steps, 12 runs (126 to 143 atoms): 83 to 839 s each on 16 vCPUs (AMD EPYC, Intel Xeon).", "anneals by molecular dynamics, and relaxations with a learned potential, and not DFT, 6 runs (130 to 143 atoms): 84 to 156 s each on one shared H100.", "r²SCAN+rVV10 single point, with a search for lower electronic states, 10 runs (126 to 143 atoms): 1,222 to 4,199 s each on 16 vCPUs (AMD EPYC, Intel Xeon).", "r²SCAN+rVV10 search for a saddle in the DFT code, with the learned potential PET-MAD choosing the steps, 2 runs (130 to 143 atoms): 650 to 907 s each on 16 vCPUs (AMD EPYC, Intel Xeon).", "rev-vdW-DF2 single point, with a search for lower electronic states, 10 runs (126 to 143 atoms): 727 to 3,942 s each on 16 vCPUs (AMD EPYC, Intel Xeon).", "optB88-vdW single point, with a search for lower electronic states, 10 runs (126 to 143 atoms): 566 to 2,071 s each on 16 vCPUs (AMD EPYC, Intel Xeon).", "rev-vdW-DF2 single point of a molecule in the DFT code, with a search for lower electronic states (4 atoms): 32 s on 8 vCPUs (Intel Xeon).", "optB88-vdW single point of a molecule in the DFT code, with a search for lower electronic states (4 atoms): 34 s on 8 vCPUs (Intel Xeon)."]}